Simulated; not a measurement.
{"formula": "As2Te3", "space_group": "P2_1/m", "property": "band gap under pressure", "method": {"name": "r²SCAN+rVV10, from cells of slightly less and more volume with the shape and atoms relaxed, at 0 K", "program": "dft", "known_error": "In our tests of r²SCAN on nine mostly stiff crystals without moments, the gap's dE/d ln V was on average 1.0 eV from the measured one and its dE/dP 7 meV per GPa, though a soft crystal's error per GPa can be many times that."}, "notes": ["Its molecules, chains or layers are only weakly bound to one another, so the modulus, and any slope per GPa, is rough.", "The remaining notes are on the crystal's structure and ground state.", "A real form can lie above another if it is made at high pressure or temperature. DFT can also misrank two forms, as r²SCAN puts rutile above anatase, and hcp Co above bcc.", "The ground state's band edges weren't searched for again with spin–orbit coupling, so its gap with that may be too wide. The ground state's two gaps alone don't show whether spin–orbit coupling has inverted the bands.", "With spin–orbit coupling a gap in r²SCAN+rVV10 is usually too narrow, unless the bands are inverted, so it needn't be nearer the real one than the gap without."], "caution": "Some of these results are doubtful; see the notes after them.", "structure": {"cell": {"a": 7.008, "b": 16.234, "c": 10.328, "beta": 103.06}, "sites": [["As", "2e", 0.386, 0.25, 0.2093], ["As", "2e", 0.6016, 0.25, 0.8171], ["As", "4f", 0.1007, 0.1293, 0.821], ["As", "4f", 0.1053, 0.6209, 0.8076], ["As", "4f", 0.4005, 0.5091, 0.177], ["Te", "2a", 0, 0, 0], ["Te", "2e", 0.208, 0.25, 0.6577], ["Te", "2e", 0.7707, 0.25, 0.3475], ["Te", "2e", 0.9923, 0.25, 0.9927], ["Te", "4f", 0.2181, 0.0007, 0.6581], ["Te", "4f", 0.2716, 0.1243, 0.3479], ["Te", "4f", 0.2895, 0.6249, 0.342], ["Te", "4f", 0.4941, 0.1256, 0.993]], "relaxed_in": "r²SCAN+rVV10", "starting_structure": "a calculated one from the Materials Project"}, "values": {"gap_slope_with_pressure_meV_per_GPa": -229, "gap_slope_with_log_volume_eV": 4.59, "least_direct_gap_slope_with_log_volume_eV": 5.08, "hydrostatic_bulk_modulus_GPa": 20.1}, "measured": ["Measured on As2Te3 (C2/m): bulk modulus 24 GPa (powder, high-pressure X-ray diffraction)."], "ground_state": {"method": "r²SCAN+rVV10", "program": "dft", "energy_above_hull_meV_per_atom": 16, "band_gap_eV": 0.4, "band_gap_with_spin_orbit_eV": 0.28, "magnetic_order": "none"}, "notes_on_the_results": {"notes": ["With 1% less and more volume (steps of 0.01 in ln V), and the shape and atoms relaxed, the pressure changes by +0.21 and −0.20 GPa, which is a bulk modulus of 20.1 GPa. Each 1% of volume changes a by 0.05%, b by 0.15% and c by 0.76%, and the angles too.", "The r²SCAN+rVV10 gap changes by −47 meV when squeezed and by +45 meV when stretched, so dE/d ln V is 4.59 eV and dE/dP is −228.6 meV per GPa.", "The least direct gap changes by −53 meV when squeezed and by +48 meV when stretched, so its dE/d ln V is 5.08 eV and its dE/dP is −253.0 meV per GPa.", "Spin–orbit coupling may invert the bands, and these values, which leave it out, could then be far off.", "The remaining notes are on the crystal's structure and ground state.", "The crystal lies 16 meV per atom above another structure of this formula, a measured one (COD 9017478) in space group C2/m, whose strongest bonds, judged by their lengths, form chains.", "In r²SCAN+rVV10, a gap as narrow as this crystal's is often half the real one, or less."]}, "run_times": {"this_property": ["r²SCAN+rVV10 relaxation in a fixed cell, 7 runs (40 atoms, 40 k-points): from 53 s (1 step) to 2.9 min (6 steps) on 16 vCPUs (AMD EPYC), summing to 16 min.", "r²SCAN+rVV10 single point with band energies, 3 runs (40 atoms, 24 k-points, bands at 26 k-points): 32 to 41 s each on 16 vCPUs (AMD EPYC), summing to 1.8 min.", "Together these used 4.7 vCPU-hours."]}}